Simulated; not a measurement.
{"material": "amorphous Ti₀.₈Tb₀.₂O₁.₃₈N₀.₃₅ on 4H-SiC", "family": "amorphous insulators on GaN and silicon carbide", "design": {"channel": "4H-SiC", "host": "Ti", "guest": "Tb", "share": 0.2, "nitrogen": 0.2}, "what": "band alignment of amorphous Ti₀.₈Tb₀.₂O₁.₃₈N₀.₃₅ on 4H-SiC(0001)", "method": "The line-up is the mean of 10 stacks in r²SCAN, and the insulator's edges are the median of 6 vibrating cells in dielectric-dependent PBE0. All were quenched with the learned potential PET-MAD. The channel's edges are HSE06's, with spin–orbit coupling. The code is our DFT code, but for the channel's lattice and spin–orbit shift and the permittivity, which are VASP's. The interfaces are abrupt, with no interlayer. A stack has a gap if r²SCAN gives it over 0.3 eV at its one k-point. The others are averaged in, and the barriers are unsound if they are the majority. The optical permittivity is from r²SCAN in VASP.", "check_against_measurements": {"summary": "Barriers for holes were compared with 18 photoemission values from three groups, mostly of simple oxides on GaN. A change of insulator within one group's values was 0.63 eV off, against 1.03 eV for predicting no change, but among the metal oxides alone it was hardly better than predicting no change. Barriers for electrons failed the same check (1.6 eV off, no better than no change), and oxynitrides, the interface's own dipole and the other properties are unchecked.", "properties": {"barrier for holes": {"bar": "missed, with an error in a change of 0.63 eV, where 0.5 was allowed and predicting no change gives 1.03", "least_change_taken_as_resolved": "0.65 eV"}}, "failed": {"barrier for electrons": "an error in a change of 1.63 eV, against a bar of 0.50 and 1.60 for predicting no change"}}, "known_limit": "Against 12 measured cases on GaN and SiC, ten of this method's conduction edges were within about 0.8 eV, as often high as low. MgO's was about 3 eV too low, and that of an oxide of Al and Ti 1.5 eV too high. So a change in the barrier for electrons between insulators was no better than predicting none. Where our DFT code holds a lanthanide's 4f shell in the core, it uses pslibrary's PAW files with an added f projector. That projector was set by agreement with VASP, so a repeat in VASP isn't wholly independent.", "caveats": ["The learned potential treated Tb as Y. DFT has Tb with its 4f shell in the core, so the edges leave out any 4f levels.", "By our own rule, a cell is partly crystallised if its cations' strongest Bragg peak is over half a perfect crystal's. Glassy ones have 0.15 to 0.4 of it, and some lie between.", "The hybrid's gaps of these glasses can miss those of real films by about 2 eV either way. Silica's is 9.9 eV against a measured 8.9 (Afanas'ev and Stesmans, 2000), and MgO's barriers on GaN are 2.3 eV for holes and 0.1 for electrons, against a measured 1.2 and 2.8 (Supardan and colleagues, 2019)."], "percent_of_stacks_with_a_gap": 100.0, "channel_gap_ev": 3.137, "values": {"electron_barrier_ev": -0.662, "hole_barrier_ev": 1.135, "insulator_gap_ev": 3.61}, "standard_errors_of_sampling": {"electron_barrier_ev": 0.076, "hole_barrier_ev": 0.084, "insulator_gap_ev": 0.088}, "partly_crystallised_but_counted_with_the_rest": {"stacks": "0 of 10", "cells_of_the_glass": "0 of 6"}, "definitions": "The barrier for holes is the channel's valence edge less the insulator's, and that for electrons is the insulator's conduction edge less the channel's. By our own rule, the glass's valence edge passes over one filled level for every 20 anions, which in oxides usually puts it 0.2 to 0.7 eV under the highest, and with nitrogen can put it further. Its conduction edge passes over up to as many empty levels that are spread over fewer than ten atoms.", "run_times": ["r²SCAN and HSE06 on the channel's crystal in our DFT code (8 atoms): 8 s on 16 vCPUs (Intel Xeon).", "melt, quench and vibrations of the glass with PET-MAD, 6 runs (109 atoms): 2,028 to 2,793 s each on 4 vCPUs (AMD EPYC).", "r²SCAN relaxation of the glass in our DFT code, 6 runs (109 atoms): 340 to 1,293 s each on 16 vCPUs (Intel Xeon).", "levels of the glass in our DFT code, once with HSE06 and twice with dielectric-dependent PBE0, 6 runs (109 atoms): 410 to 664 s each on 16 vCPUs (Intel Xeon).", "melt and quench of the insulator on the channel with PET-MAD, 10 runs (277 atoms): 1,027 to 2,147 s each on 16 vCPUs (AMD EPYC).", "r²SCAN relaxation of the stack in our DFT code, 10 runs (373 atoms): 274 to 727 s each on 16 vCPUs (Intel Xeon)."]}